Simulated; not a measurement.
{"formula": "Cs3RbRu2O8", "space_group": "P-3m1", "property": "relaxed structure and formation energy", "method": {"name": "r²SCAN", "program": "dft", "known_error": "On oxides and halides in our tests, it missed measured formation enthalpies by 0.07 eV per atom and volumes by 1% on average. Its competing phases and elements may have used any of our builds. Put on one zero, their energies agreed within 0.13 meV per atom in nine of ten, but about one magnetic run in fifty ended in another state."}, "notes": ["A learned potential took the relaxation's first steps, and DFT finished it. No distortion of lower symmetry was looked for, except any that an order of spins or orbitals brings, so the crystal may be unstable against one.", "The hull is built from a list of measured and predicted phases of these elements, in the same method. Most of those were relaxed by a learned potential and then loosely by DFT, which in a few left the potential's cell as it was.", "In our tests the cohesive energies of 22 transition metals missed by 0.4 eV per atom on average, and a compound carries its elements' errors in proportion.", "A label such as Cs1 counts that element's sites, in the structure's order.", "The formation energy is relative to bcc Cs, bcc Rb, hcp Ru and O₂ molecules.", "Our list of phases has no other structure of this formula, so none was compared.", "Its gap is called direct or indirect in the zone of the magnetic cell, which is twice as large as the crystal's primitive cell and folds its bands.", "The calculation leaves out spin–orbit coupling, which is strong on Ru, and can change or remove the moments, and with them the order and any gap.", "r²SCAN can choose the wrong magnetic order, or give one to a crystal that really has none."], "caution": "Some of these results are doubtful; see the notes after them.", "structure": {"cell": {"a": 6.5, "c": 8.474}, "sites": [["Cs", "1a", 0, 0, 0], ["Cs", "2d", "1/3", "2/3", 0.3394], ["Rb", "1b", 0, 0, 0.5], ["Ru", "2d", "1/3", "2/3", 0.793], ["O", "2d", "1/3", "2/3", 0.9991], ["O", "6i", 0.1874, 0.8126, 0.712]], "relaxed_in": "r²SCAN", "before_relaxation": {"source": "a calculated one from the Alexandria database", "space_group": "P-3m1", "cell": {"a": 6.654, "c": 8.625}, "sites": [["Cs", "1a", 0, 0, 0], ["Cs", "2d", "1/3", "2/3", 0.3293], ["Rb", "1b", 0, 0, 0.5], ["Ru", "2d", "1/3", "2/3", 0.7879], ["O", "2d", "1/3", "2/3", 0.9937], ["O", "6i", 0.1878, 0.8122, 0.7097]]}}, "values": {"formation_energy_eV_per_atom": -1.491, "energy_above_hull_meV_per_atom": 3, "cohesive_energy_eV_per_atom": 4.21, "band_gap_eV": 1.36, "gap_is_direct": true, "least_direct_gap_eV": 1.36, "density_g_per_cm3": 4.36, "volume_Å3_per_atom": 22.15, "magnetic_order": "antiferromagnetic", "kind_of_order_is_decided_in_this_method": true, "net_moment_μB_per_formula_unit": 0.0, "dimensions_of_bonding": 3, "is_polar": false, "nearest_neighbours_Å": {"Ru–O": 1.75, "Rb–O": 2.77, "Cs–O": 2.88}, "neighbours": {"Cs1": "12 O (6 at 3.23 and 6 at 3.75 Å)", "Cs2": "10 O (1 at 2.88, 6 at 3.29 and 3 at 3.56 Å)", "Rb": "6 O at 2.77 Å [RbO₆ octahedron, angles 83 to 97°]", "Ru": "4 O (1 at 1.75 and 3 at 1.78 Å) [RuO₄ tetrahedron, angles 106 to 113°]", "O1": "1 Ru at 1.75 Å and 4 Cs (1 at 2.88 and 3 at 3.75 Å)", "O2": "1 Ru at 1.78 Å, 1 Rb at 2.77 Å and 4 Cs (1 at 3.23, 2 at 3.29 and 1 at 3.56 Å)"}, "shortest_distances_of_other_pairs_Å": {"Cs–Ru": 3.84, "Cs–Rb": 3.99}, "lowest_mixture_of_other_formulas": [{"formula": "Cs2RuO4", "space_group": "Pnma", "share_of_atoms": 0.75, "formation_energy_eV_per_atom": -1.5, "structure_is_from": "the Materials Project"}, {"formula": "Rb2RuO4", "space_group": "Pnma", "share_of_atoms": 0.25, "formation_energy_eV_per_atom": -1.476, "structure_is_from": "the Materials Project"}], "energy_above_that_mixture_meV_per_atom": 3}, "notes_on_the_results": {"notes": ["The relaxed crystal is itself among the listed phases, one from Alexandria.", "Without a U, the gap in r²SCAN of a compound with moments on an open d shell can be several times too narrow."]}, "run_times": {"relaxation_and_ground_state": ["The learned potential PET-MAD, first guess at the structure, which DFT may not use (14 atoms): 14 s on 4 vCPUs (AMD EPYC).", "r²SCAN single point, 8 runs: from 7 s (14 atoms, 36 k-points, light settings) to 26 s (28 atoms, 24 k-points, spin-polarised, light settings) on 4 vCPUs (Intel Xeon), summing to 2.1 min.", "r²SCAN single point, 5 runs (28 atoms, spin-polarised): from 11 s (24 k-points, light settings) to 67 s (72 k-points) on 16 vCPUs (Intel Xeon), summing to 2.0 min.", "r²SCAN relaxation (14 atoms, 36 k-points, spin-polarised, 6 steps): 8 s on 16 vCPUs (AMD EPYC).", "r²SCAN single point with band energies, 2 runs (28 atoms, 72 k-points, spin-polarised): 57 s (bands at 47 k-points) and 1.8 min (bands at 36 k-points) on 16 vCPUs.", "Together these used 86 vCPU-minutes."]}}